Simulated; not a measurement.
{"formula": "Sr3Ga2Sn4", "space_group": "C2/m", "property": "Mössbauer parameters", "of": {"nucleus": "119Sn"}, "method": {"name": "r²SCAN", "program": "dft", "known_error": "In our tests its isomer shifts missed 27 measured ones by 0.12 mm/s on average, and its splittings were typically a quarter off, and too large for tin(II)."}, "notes": ["The parameters are for atoms at rest. Velocities are for the γ ray of 23.87 keV. The splitting has the sign of eQVzz, for the excited level's tabulated quadrupole moment Q of −132 mb (Stone, IAEA, INDC(NDS)-0833, 2021). A site's number counts its element's sites in the structure's order.", "The isomer shift is against CaSnO₃ or SnO₂, from the density at the nucleus by a straight line that is fitted to the measured shifts of 27 sites. How well it ranks similar crystals hasn't been tested.", "Spin–orbit coupling is left out, which can move the gradients at and beside Sn. In our tests it moved some heavy elements' by next to nothing, and Bi's in Bi₂Se₃ by over half.", "Where the asymmetry is near 1, the signs and Vzz's axis say little."], "structure": {"cell": {"a": 12.948, "b": 4.542, "c": 9.547, "beta": 108.19}, "sites": [["Sr", "2a", 0, 0, 0], ["Sr", "4i", 0.3811, 0, 0.3155], ["Ga", "4i", 0.2919, 0, 0.6491], ["Sn", "4i", 0.1006, 0, 0.3872], ["Sn", "4i", 0.2967, 0, 0.9444]], "relaxed_in": "r²SCAN", "starting_structure": "a calculated one from the Alexandria database"}, "values": {"sites": {"Sn1": {"isomer_shift_mm_per_s": 2.02, "quadrupole_splitting_mm_per_s": -0.52, "Vzz_1e21_V_per_m2": 5.55, "asymmetry": 0.93, "Vzz_axis": "at 65° to its shortest bond (to Ga)"}, "Sn2": {"isomer_shift_mm_per_s": 2.07, "quadrupole_splitting_mm_per_s": 1.23, "Vzz_1e21_V_per_m2": -14.8, "asymmetry": 0.09, "Vzz_axis": "at 63° to its shortest bond (to Ga)"}}, "mean_isomer_shift_mm_per_s": 2.04}, "ground_state": {"method": "r²SCAN", "program": "dft", "energy_above_hull_meV_per_atom": 45, "magnetic_order": "none"}, "notes_on_the_results": {"notes": ["By Löwdin's projections, Sn1's valence shell holds 1.30 s and 2.85 p electrons, of which the p orbital along the axis of Vzz holds 0.93 electrons, and the two across it 0.96 each on average; Sn2's valence shell holds 1.32 s and 2.83 p electrons, of which the p orbital along the axis of Vzz holds 1.12 electrons, and the two across it 0.86 each on average. These counts move charge from anions to cations, so they compare only between sites with like neighbours, and to about 0.03 electron. In our tests such counts followed large changes of a gradient, but not always those of about 10%. In a few test crystals an s electron was worth about +3.6 mm/s of shift, and a p electron −0.4."]}, "run_times": {"this_property": ["r²SCAN single point with electric field gradients, 2 runs (9 atoms): 16 s (768 k-points) and 31 s (1,600 k-points) on 16 vCPUs (AMD EPYC).", "r²SCAN single point (9 atoms, 392 k-points): 13 s on 16 vCPUs (AMD EPYC).", "Together these used 16 vCPU-minutes."]}}